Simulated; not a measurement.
{"film": "amorphous InGaZnO₄", "guest": "Ba", "method": "Plane-wave PAW DFT in our DFT code, at Γ, in fixed periodic cells with one added atom of the guest. Many starts were proposed by a learned potential, and r²SCAN found every structure here, with a cutoff of 330 eV, coarse grids and a held total spin. Energies are single points at those structures, with a free spin and the program's search for lower electronic states, in r²SCAN, r²SCAN+rVV10 and PBEsol at 570 eV, and in HSE06 and DD-PBE0 at 510 eV. (The cutoffs are smooth, and the program's warnings quote their upper ends, 10% higher.) Another method may prefer another site, spin or path than r²SCAN's. DD-PBE0 is PBE0 with 1/ε∞ of exact exchange, here 0.25. A full shell with a wide gap was tested for a magnetic state only in r²SCAN. There is no spin–orbit coupling, and no thermal or zero-point term. A cell's highest filled and lowest empty Kohn–Sham levels are given where they lie at the guest, shifted for its images, which can put them outside the gap.", "cells": "The film is modelled by 6 periodic cells, with no surface, which were chosen from 8 for a low energy and a wide gap. First the learned potential PET-MAD-S 1.6 quenched them from the melt at a median rate of about 60 K/ps, with springs to keep hot anions from pairing. r²SCAN, in an earlier build of our DFT code, then aged each by keeping whichever of over 100 local disturbances lowered it, and r²SCAN+rVV10 relaxed it to zero stress. This record uses 3 of them.", "check_against_measurements": "We found no measured energy of solution or charge level to check these against. Ten ions' bonds in silica, two silicate glasses and As₂Se₃ were a mean of 3.7% from those in X-ray absorption, and mostly too long, which missed our mark of 3%. The measured ions have compensating charges nearby, which these lack, and six are in a glass of another composition.", "known_errors": "Cells scatter by a median 0.14 eV, and in 10 trials another seed's first search moved the stablest energy by a mean of 0.15 eV (each about 6% of a typical one), and at worst by 0.65 eV. In cells four times as large, 9 energies at charge +1 moved by a mean of 0.02 eV (about 1%), 16 at +2 by 0.10 eV (2%), and 10 at higher charges by 0.25 eV (5%), and at worst by 0.53 eV. About a tenth of charged sites have a potential that is centred away from the guest, and can be further off. VASP's r²SCAN, at the same structures, differed from 21 energies of solution by a mean of 0.04 eV (1.5%). A search twice as hard found a site over 0.1 eV lower for 16 of 81 charges, and ended that much higher for 3. Real films have rarer and deeper sites, and other defects, than a few small cells do, and their density may differ.", "film_alone": {"atoms_in_a_cell": {"Ga": 15, "In": 15, "O": 60, "Zn": 15}, "density_g_per_cm3": 6.12, "r²SCAN_permittivity_at_Γ_as_a_median_of_three_cells": {"static": 12.6, "optical": 3.97}, "gap_at_Γ_eV": {"r²SCAN": 1.51, "r²SCAN+rVV10": 1.47, "PBEsol": 0.96, "HSE06": 2.66, "DD-PBE0": 3.38}}, "definitions": "An energy of solution is that of moving one atom from its own crystal (bcc Ba, relaxed in each semilocal method on a dense mesh), or from the vacuum, to the lowest site found in a cell. Any electrons go to or from the middle of that method's gap. A real contact sets another Fermi level, and each eV higher adds the charge × 1 eV, so a negative energy needn't mean that the metal dissolves. A charge is the whole cell's, and needn't be the guest's oxidation state. Its images are corrected by Kumagai and Oba's scheme. Charges from 0 to +2 were tried. A learned potential relaxed over 100 starts in a cell, in its voids and its bonds, and at each charge r²SCAN relaxed the lowest few and some others. In cell 1 r²SCAN also started from low sites found there for Sr and Ca. In cell 3 r²SCAN also started from low sites found there for Sr, Pb and Ca. The guest replaces no atom, so a slow reaction with the film could end lower. A charge has values only if r²SCAN leaves no loose electron, hole or spin in the film in at least half of the cells, though the film's own bonds may take up or give a pair of electrons. A level under 0 or over the gap lies in a band. Two of the film's atoms count as bonded up to 0.33 Å over their covalent radii's sum, unless both are Si, Ge, B or P and they share two or more N, O or C neighbours. A bond is listed as broken or made only if their distance also changes by over 0.5 Å, and a metal's contacts with metals, Si or Ge aren't listed.", "stablest_charge_at_mid-gap": {"r²SCAN": "+2", "r²SCAN+rVV10": "+2", "PBEsol": "+2", "HSE06": "+2", "DD-PBE0": "+2"}, "its_mean_energy_of_solution_eV": {"from_its_crystal": {"r²SCAN": -5.74, "r²SCAN+rVV10": -6.16, "PBEsol": -5.81}, "from_the_free_atom": {"r²SCAN": -7.75, "r²SCAN+rVV10": -8.35, "PBEsol": -7.92, "HSE06": -7.71, "DD-PBE0": -7.82}}, "references'_moments_μB": {"an_atom_of_its_crystal": {"r²SCAN": 0.0, "r²SCAN+rVV10": 0.1, "PBEsol": 0.0}}, "methods_agree_on": {"the_sign_from_its_crystal": true, "the_sign_from_the_free_atom": true}, "by_charge": {"+2": {"mean_from_its_crystal_eV": {"r²SCAN": -5.74, "r²SCAN+rVV10": -6.16, "PBEsol": -5.81}, "mean_from_the_free_atom_eV": {"r²SCAN": -7.75, "r²SCAN+rVV10": -8.35, "PBEsol": -7.92, "HSE06": -7.71, "DD-PBE0": -7.82}, "r²SCAN_lowest_sites": {"cell 1": {"from_its_crystal_eV": -5.68, "charge_correction_in_that_eV": 0.69, "film's_bonds_changed": {"broken": {"Ga–O": 1, "In–O": 3, "Zn–O": 2}, "made": {"Ga–O": 1, "In–O": 3, "Zn–O": 1}}, "neighbours_Å": "O 2.50, O 2.59, O 2.61, O 2.72, O 2.80, O 2.90, O 2.99, O 3.03", "guest's_Bader_charge_e": 1.59, "cell's_moment_μB": 0, "atoms_within_3.6_Å_of_the_guest_xyz": "O 1.77 -0.88 1.53; O -2.03 0.02 1.60; O 1.22 1.10 -2.03; O 1.08 -2.10 -1.35; O 1.62 2.25 0.41; O -1.92 2.14 -0.33; O -2.68 -0.74 -1.12; Zn 2.18 1.03 1.83; O -1.33 -2.46 1.16; Ga -2.76 -1.44 0.67; Ga -2.68 1.06 -1.57; In 2.58 -2.33 0.23; In 2.25 -0.70 -2.63; Zn -1.14 0.80 3.25; O 0.79 1.30 3.22"}, "cell 2": {"from_its_crystal_eV": -5.56, "charge_correction_in_that_eV": 0.54, "film's_bonds_changed": {"broken": {"Ga–O": 1, "In–O": 5, "Zn–O": 4}, "made": {"In–O": 5, "Zn–O": 4}}, "neighbours_Å": "O 2.48, O 2.52, O 2.59, O 2.66, O 2.79, O 2.92, O 3.12, O 3.19", "guest's_Bader_charge_e": 1.61, "cell's_moment_μB": 0, "atoms_within_3.6_Å_of_the_guest_xyz": "O -1.96 0.96 1.18; O 1.31 1.28 -1.73; O 2.38 -0.88 0.50; O -1.04 -2.44 0.27; O -1.47 -0.35 -2.35; O -0.07 -1.07 2.71; O -0.81 2.92 -0.73; Zn 1.69 -1.62 2.12; O 1.36 -1.80 -2.26; Zn -1.41 0.65 2.98; Zn -1.76 -2.12 2.09; In -2.12 -2.44 -1.46; In -0.33 2.35 -2.65"}, "cell 3": {"from_its_crystal_eV": -5.97, "charge_correction_in_that_eV": 0.57, "film's_bonds_changed": {"broken": {"Ga–O": 1, "Zn–O": 5}, "made": {"Ga–O": 1, "Zn–O": 4}}, "neighbours_Å": "O 2.59, O 2.66, O 2.73, O 2.76, O 2.79, O 2.85, O 2.92, O 3.02", "guest's_Bader_charge_e": 1.62, "cell's_moment_μB": 0, "atoms_within_3.6_Å_of_the_guest_xyz": "O 1.46 0.33 -2.12; O 1.57 2.09 0.52; O 0.40 -2.69 -0.30; O -1.73 0.39 2.11; O 2.73 -0.54 0.18; O -2.09 -1.90 -0.40; O -1.73 1.14 -2.06; O -0.85 -1.87 2.21; Ga -2.54 -1.20 1.31; Zn 1.67 2.23 -1.42; Ga 2.82 -0.81 -1.63; Ga 0.27 -3.15 1.47"}}}}, "charges_with_no_value": {"0": "In r²SCAN an electron lies in the film, away from the guest, in most or all of the cells.", "+1": "In r²SCAN an electron lies in the film, away from the guest, in most or all of the cells."}, "run_times": ["the guest's starting places, by geometry alone, 3 runs: 5 s each on 4 vCPUs (AMD EPYC).", "relaxations with a learned potential, and not DFT, 18 runs (106 atoms): 5 to 25 s each on one shared H100.", "relaxations at each charge, in r²SCAN at the searches' cutoff, in our DFT code, 3 runs (106 atoms): 537 to 1,194 s each on 8 vCPUs (AMD EPYC, Intel Xeon).", "relaxations at each charge, in r²SCAN at the searches' cutoff, in our DFT code, 3 runs (106 atoms): 2 to 124 s each on 4 vCPUs (AMD EPYC, AMD EPYC 9755).", "relaxations of the film with the guest taken out, in r²SCAN at the searches' cutoff, in our DFT code, 4 runs (105 atoms): 47 to 344 s each on 4 vCPUs (AMD EPYC, AMD EPYC 9755, Intel Xeon).", "single points in r²SCAN, with the search for lower states, in our DFT code, 4 runs (105 atoms): 37 to 140 s each on 8 vCPUs (AMD EPYC, AMD EPYC 9755, Intel Xeon).", "single points in r²SCAN, then r²SCAN+rVV10, then PBEsol, with the search for lower states, in our DFT code, 6 runs (105 to 106 atoms): 55 to 132 s each on 8 vCPUs (AMD EPYC, AMD EPYC 9755, Intel Xeon).", "single points in HSE06, then DD-PBE0, with the search for lower states, in our DFT code, 3 runs (105 atoms): 19 to 26 s each on one H200.", "single points in HSE06, then DD-PBE0, with the search for lower states, in our DFT code, 3 runs (106 atoms): 16 to 28 s each on one H100.", "the free atom in r²SCAN, in our DFT code (1 atoms): 441 s on 8 vCPUs (AMD EPYC).", "the free atom in r²SCAN+rVV10, in our DFT code (1 atoms): 303 s on 8 vCPUs (AMD EPYC).", "the free atom in PBEsol, in our DFT code (1 atoms): 15 s on 8 vCPUs (AMD EPYC).", "the free atom in HSE06, in our DFT code (1 atoms): 33 s on 8 vCPUs (AMD EPYC).", "the free atom in DD-PBE0, in our DFT code (1 atoms): 47 s on 8 vCPUs (AMD EPYC).", "the guest's own crystal, relaxed in r²SCAN, in our DFT code (1 atoms): 53 s on 8 vCPUs (AMD EPYC).", "the guest's own crystal, relaxed in r²SCAN+rVV10, in our DFT code (1 atoms): 241 s on 8 vCPUs (AMD EPYC).", "the guest's own crystal, relaxed in PBEsol, in our DFT code (1 atoms): 17 s on 8 vCPUs (AMD EPYC)."]}